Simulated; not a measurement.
{"guest": "Sc", "face": "C49-TiSi₂(021)", "about": "Sc in place of Si, from the face inwards. That bears on whether it gathers at the face of a growing film of TiSi2, or is buried in it. The face was cut from the crystal with a = 3.54, b = 13.59, c = 3.57 Å, with Si outermost. By rev-vdW-DF2's static energies this ending would take up more Si even at the film's Si-poor limit, so the real face would probably be partly covered.", "method": "Plane-wave PAW DFT in VASP 6.6.1, with its usual datasets at 450 eV. rev-vdW-DF2 made the structures, from the proposals of the learned potential PET-MAD. RPBE, BEEF-vdW and r²SCAN+rVV10 are single points on those, with all lengths scaled to each one's own lattice. The face is an ideal one, in a small cell with no other defect, and energies are electronic unless they say otherwise. The slab is Ti24Si48, 11.8 Å thick with its lowest 24 atoms held, in a cell of 0.81 nm² by 25.3 Å. Its k-mesh is 2×2 shifted for structures and 4×4 shifted for energies, which are extrapolated from a Gaussian smearing of 0.2 eV, and have a dipole correction. The slab's runs have no spin, and each state was tested for a magnet from one start in rev-vdW-DF2. Against rev-vdW-DF2's, lengths are +0.8% in RPBE, -0.1% in BEEF-vdW, -0.4% in r²SCAN+rVV10. The guest is counted from solid Sc, and the atom that it replaces from solid Si, which needn't be in equilibrium with this compound.", "search": "One Si atom was replaced in each of 4 of its planes, which belong to 2 unlike sublattices. Energies are compared within each. At each site, PET-MAD relaxed 32 starts up to 1.5 Å off the site, and DFT the lowest one or two that stayed within 2.4 Å of it and left the other atoms on theirs. Any structure in which whole planes of the film had slid was set aside, even if lower, since these values are for the unfaulted film. The guest may be lower between the atoms, on top of the face, or where a neighbour has filled the site, none of which is sought here, and nor is any barrier.", "known_errors": ["Our check against measurements, mostly quoted ones, had only lone atoms in pure metals, with no halogen and only two on a lattice site. It added the interstitials' zero-point energies. For the deepest H's energy against the enthalpy of solution in the bulk, in 14 cases (H), rev-vdW-DF2 was off by a mean 0.11 eV (24% of their mean size), and by 21% in the changes between them, which met our mark. The first figure is 42% in RPBE, 52% in BEEF-vdW and 23% in r²SCAN+rVV10. For the face's state against the deepest, beside the enthalpy of segregation, in 15 cases (C, S, Si and H), rev-vdW-DF2 was off by a mean 0.29 eV (23% of their mean size), and by 56% in the changes between them, which missed our mark. The first figure is 25% in RPBE, 25% in BEEF-vdW and 30% in r²SCAN+rVV10. Those on a lattice site were off by 0.70 eV (50%) and 0.75 eV (79%), against measurements that we had marked beforehand as weak.", "In random samples, the differences between a case's states and tops moved by a mean 0.01 eV (1% of their mean size) and at most 0.10 eV, in 174 cases, with two more k-points each way in rev-vdW-DF2. Lone atoms' formation energies then moved by a mean 0.01 eV (1% of their mean size) and at most 0.14 eV, in 171 cases. The Bader charges' grid wasn't tested.", "Our DFT code, a second code with its own datasets, differed on the energies between states and tops by a mean 0.02 eV (1% of their mean size) and at most 0.14 eV, in 122 cases, and in r²SCAN+rVV10 by a mean 0.02 eV (1% of their mean size) and at most 0.15 eV, in 122 cases. It didn't repeat the formation energies.", "On lattice sites, a larger slab moved those differences in rev-vdW-DF2 by a mean 0.11 eV (13% of their mean size) and at most 0.53 eV, in 18 cases, and the formation energies by a mean 0.09 eV (5% of their mean size) and at most 0.59 eV, in 20 cases.", "Between the atoms, a larger slab moved those differences in rev-vdW-DF2 by a mean 0.08 eV (4% of their mean size) and at most 0.37 eV, in 9 cases, and the formation energies by a mean 0.05 eV (4% of their mean size) and at most 0.20 eV, in 9 cases.", "With three times the starts, on the same potential, 1 of 119 states and 1 of 15 tops were new or over 0.05 eV lower."], "sites": [{"site_under_the_outermost_atoms_Å": 0.0, "sublattice": "A", "the_guest_lies": "in the site", "formation_energy_eV": {"rev-vdW-DF2": -0.13, "RPBE": -0.09, "BEEF-vdW": -0.16, "r²SCAN+rVV10": -0.18, "range": "0.09 eV, 64% of their mean size", "signs": "agree"}, "energy_over_that_at_5.4_Å_eV": {"rev-vdW-DF2": -1.16, "RPBE": -1.22, "BEEF-vdW": -1.25, "r²SCAN+rVV10": -1.28, "range": "0.12 eV, 10% of their mean size", "signs": "agree"}, "in_rev-vdW-DF2": {"move_off_the_site_Å": 0.74, "height_over_the_clean_face's_outermost_atoms_Å": 0.51, "nearest_neighbours_Å": {"Si": [2.69, 2.9], "Ti": [2.87, 2.87, 3.24, 3.24]}, "bader_charge_e": 1.07, "largest_move_of_a_film_atom_Å": 0.25, "it_and_its_neighbours_Å": "Sc 0.00 0.00 0.51; Si -0.58 0.40 -2.09; Ti -0.14 -2.13 -1.41; Ti 1.94 0.89 -1.41; Si 2.31 -1.59 -0.23; Ti -2.83 -0.20 -1.06; Ti -0.80 2.72 -1.06"}}, {"site_under_the_outermost_atoms_Å": 0.3, "sublattice": "B", "the_guest_lies": "in the site", "formation_energy_eV": {"rev-vdW-DF2": -0.3, "RPBE": -0.26, "BEEF-vdW": -0.32, "r²SCAN+rVV10": -0.39, "range": "0.13 eV, 41% of their mean size", "signs": "agree"}, "energy_over_that_at_5.1_Å_eV": {"rev-vdW-DF2": -1.62, "RPBE": -1.65, "BEEF-vdW": -1.69, "r²SCAN+rVV10": -1.83, "range": "0.21 eV, 12% of their mean size", "signs": "agree"}, "in_rev-vdW-DF2": {"move_off_the_site_Å": 0.49, "height_over_the_clean_face's_outermost_atoms_Å": 0.15, "nearest_neighbours_Å": {"Si": [2.78, 2.78, 3.02], "Ti": [2.94, 2.94, 3.13]}, "bader_charge_e": 1.18, "largest_move_of_a_film_atom_Å": 0.2, "it_and_its_neighbours_Å": "Sc 0.00 0.00 0.15; Si -0.17 -1.93 -1.84; Si 1.75 0.85 -1.83; Ti -2.44 -0.57 -1.38; Ti -0.33 2.48 -1.38; Si -2.48 1.72 0.05; Ti 2.35 -1.62 -1.14"}}, {"site_under_the_outermost_atoms_Å": 5.1, "sublattice": "B", "the_guest_lies": "in the site", "formation_energy_eV": {"rev-vdW-DF2": 1.32, "RPBE": 1.39, "BEEF-vdW": 1.37, "r²SCAN+rVV10": 1.43, "range": "0.11 eV, 8% of their mean size", "signs": "agree"}, "in_rev-vdW-DF2": {"move_off_the_site_Å": 0.07, "height_over_the_clean_face's_outermost_atoms_Å": -5.02, "nearest_neighbours_Å": {"Si": [2.63, 2.63, 2.65, 2.65, 3.01, 3.09, 3.09, 3.09], "Ti": [2.76, 2.76, 2.77, 2.84]}, "bader_charge_e": 1.22, "largest_move_of_a_film_atom_Å": 0.17, "it_and_its_neighbours_Å": "Sc 0.00 0.00 -5.02; Si -1.80 -1.01 -3.39; Si 0.31 2.04 -3.39; Si -0.32 -2.00 -6.72; Si 1.76 1.01 -6.72; Ti 0.41 -2.59 -4.13; Ti 2.56 0.53 -4.13; Ti -2.22 1.53 -4.37; Ti -0.76 0.53 -7.70; Si 1.19 -0.82 -2.37; Si -0.87 2.68 -6.28; Si -2.81 -0.13 -6.28; Si 2.52 -1.74 -5.42"}}, {"site_under_the_outermost_atoms_Å": 5.4, "sublattice": "A", "the_guest_lies": "in the site", "formation_energy_eV": {"rev-vdW-DF2": 1.03, "RPBE": 1.13, "BEEF-vdW": 1.09, "r²SCAN+rVV10": 1.1, "range": "0.10 eV, 9% of their mean size", "signs": "agree"}, "in_rev-vdW-DF2": {"move_off_the_site_Å": 0.66, "height_over_the_clean_face's_outermost_atoms_Å": -5.68, "nearest_neighbours_Å": {"Si": [2.69, 2.7, 2.7, 2.71, 2.73, 2.75], "Ti": [2.7, 2.7, 2.7, 2.7, 3.26, 3.26]}, "bader_charge_e": 1.07, "largest_move_of_a_film_atom_Å": 0.27, "it_and_its_neighbours_Å": "Sc 0.00 0.00 -5.68; Si 2.15 -1.49 -6.31; Ti 1.82 1.00 -7.40; Ti -0.29 -2.06 -7.40; Ti 0.32 2.07 -3.98; Ti -1.82 -1.03 -3.98; Si -0.38 2.50 -6.63; Si -2.47 -0.53 -6.63; Si 0.84 -0.58 -3.17; Si -2.17 1.50 -4.96; Si -0.73 0.51 -8.28; Ti 3.01 0.07 -4.42; Ti 1.00 -2.84 -4.42"}}], "run_times": ["rev-vdW-DF2 single points on a crystal at several volumes in VASP, 3 runs (2 to 6 atoms): 395 to 1,139 s each on 16 vCPUs (AMD EPYC).", "RPBE single points on a crystal at several volumes in VASP, 3 runs (2 to 6 atoms): 23 to 303 s each on 16 vCPUs (AMD EPYC, Intel Xeon).", "BEEF-vdW single points on a crystal at several volumes in VASP, 3 runs (2 to 6 atoms): 395 to 1,017 s each on 16 vCPUs (AMD EPYC).", "r²SCAN+rVV10 single points on a crystal at several volumes in VASP, 3 runs (2 to 6 atoms): 231 to 1,072 s each on 16 vCPUs (AMD EPYC).", "a search with the learned potential PET-MAD, 5 runs (72 atoms): 41 to 61 s each on 16 vCPUs (AMD EPYC, Intel Xeon).", "rev-vdW-DF2 relaxation of a slab in VASP, with the learned potential PET-MAD choosing the steps, 7 runs (72 atoms): 470 to 1,856 s each on 16 vCPUs (AMD EPYC, Intel Xeon).", "rev-vdW-DF2 single point on a slab in VASP, with Bader's charges by critic2, 5 runs (72 atoms): 879 to 2,779 s each on 16 vCPUs (AMD EPYC, Intel Xeon).", "RPBE, BEEF-vdW and r²SCAN+rVV10 single points on a slab in VASP, 5 runs (72 atoms): 3,774 to 6,380 s each on 16 vCPUs (AMD EPYC, Intel Xeon).", "rev-vdW-DF2 test for spin in VASP, 5 runs (72 atoms): 1,034 to 5,731 s each on 16 vCPUs (AMD EPYC, Intel Xeon)."]}